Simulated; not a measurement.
{"formula": "FePt6Ag", "space_group": "P4/mmm", "property": "magnetic moments under pressure", "method": {"name": "r²SCAN, from cells of slightly less and more volume with the shape and atoms relaxed, at 0 K", "program": "dft", "known_error": "In our tests of r²SCAN on three strongly magnetic metals, the net moment's fall with pressure was within 12% of the measured one in two of them, but three times too small in YFe₂, and in 29 crystals whose d ln m/d ln V was 1 or more, another meta-GGA found no magnetic order in half, and typically differed by a factor of two in the rest."}, "notes": ["The values leave out spin–orbit coupling.", "The remaining notes are on the crystal's structure and ground state.", "r²SCAN puts the magnetic metals Cr, Fe and Co too low in energy beside many of their compounds, so one that has been made can seem unstable, most of all where that element is among its competing phases.", "r²SCAN can give a metal moments that are too large, or that the real one lacks, and can choose the wrong order."], "values": {"log_moment_slope_with_log_volume": 0.74, "hydrostatic_bulk_modulus_GPa": 232}, "structure": {"cell": {"a": 3.937, "c": 7.815}, "sites": [["Fe", "1a", 0, 0, 0], ["Pt", "1c", 0.5, 0.5, 0], ["Pt", "1d", 0.5, 0.5, 0.5], ["Pt", "4i", 0, 0.5, 0.2393], ["Ag", "1b", 0, 0, 0.5]], "relaxed_in": "r²SCAN", "starting_structure": "a calculated one from the Alexandria database"}, "ground_state": {"method": "r²SCAN", "program": "dft", "energy_above_hull_meV_per_atom": 30, "magnetic_order": "ferromagnetic"}, "notes_on_the_results": {"notes": ["With 2% less and more volume (steps of 0.02 in ln V), and the shape and atoms relaxed, in the same magnetic order, the pressure changes by +4.90 and −4.39 GPa, which is a bulk modulus of 232 GPa. Each 1% of volume changes a by 0.34% and c by 0.33%.", "The integral of the spin density's size, which is 0.68 μB per atom, changes by −1.45% when squeezed and by +1.50% when stretched, so d ln m/d ln V is 0.74. The net moment changes by −0.066 and +0.068 μB per formula unit."]}, "run_times": {"this_property": ["r²SCAN relaxation in a fixed cell, 5 runs (8 atoms, 810 k-points, spin-polarised): from 15 s (1 step) to 47 s (3 steps) on 16 vCPUs, summing to 2.1 min."]}}